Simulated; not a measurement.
{"formula": "KLaS2", "space_group": "R-3m", "property": "orbital make-up of the electronic states", "method": {"name": "r²SCAN+rVV10, with Löwdin's projections of the states", "program": "our DFT code", "known_error": "In our tests on 61 crystals, our DFT code and VASP agreed within 0.05 eV on a centre and 1 point on a share nine times in ten, but another choice of orbitals often changes a share by 10 to 60% of itself, and typically moves a centre by 0.1 eV, or by 0.3 for an early metal's d and 0.7 for a metal's p."}, "notes": ["Our DFT code projects the states on free atoms' orbitals, made orthogonal by Löwdin's method, and our own script averages over energy, so counts and shares are approximate.", "A shell's centre is the mean energy of the middle 80% of its filled states, over all its element's atoms, and its marks are the means around their 10% and 90% points. Its count includes its share of the bonds, so a formally empty shell has one too.", "Energies are from the valence-band top, and states are counted down to −12 eV, or −17 for K 3p, La 5d and S 3p. A shell may have gaps between its marks, so its centre is a mean and needn't be a level. Weight in a distant band can pull a mark far out, and the centre too.", "The shares of the highest filled and the lowest empty state are means over any states that are degenerate with them. Those within 0.3 eV can differ, since a flatter band nearby can outweigh that state.", "The rest of the states lies in shells that aren't named, such as most elements' outer s, or in no orbital, as between the atoms. Most metals' empty p shells aren't projected on, so their neighbours' counts and shares take in part of that weight.", "The d shell of La is wide enough to take in part of the neighbours' states, so its weight in the filled states can be too high.", "The f shell of La is empty in the free atom, so its count is mixed in from other states, and its weight in the filled states depends much on the projection.", "r²SCAN puts the empty f levels of La too low, so their share of the lowest empty states can be too high.", "The remaining notes are on the crystal's structure and ground state.", "The gap in r²SCAN+rVV10 is typically 20 to 30% too narrow, by our tests."], "structure": {"cell": {"a": 4.273, "c": 21.747}, "sites": [["K", "3a", 0, 0, 0], ["La", "3b", 0, 0, 0.5], ["S", "6c", 0, 0, 0.2374]], "relaxed_in": "r²SCAN+rVV10", "starting_structure": "a measured one from the Crystallography Open Database"}, "values": {"filled_shells": {"K 3p": {"electrons_per_atom": 6.0, "centre_eV": -12.36, "lower_mark_eV": -12.5, "upper_mark_eV": -12.2}, "La 5d": {"electrons_per_atom": 1.7, "centre_eV": null, "lower_mark_eV": null, "upper_mark_eV": -0.7}, "La 4f": {"electrons_per_atom": 0.2, "centre_eV": -0.52, "lower_mark_eV": -3.4, "upper_mark_eV": -0.1}, "S 3p": {"electrons_per_atom": 4.9, "centre_eV": -0.93, "lower_mark_eV": -1.8, "upper_mark_eV": -0.2}}, "shares_within_0.3_eV_of_the_valence_band_top_percent": {"S 3p": 91, "La 4f": 4, "La 5d": 2, "the rest": 3}, "shares_within_0.3_eV_of_the_conduction_band_bottom_percent": {"La 5d": 72, "S 3p": 8, "La 4f": 4, "the rest": 16}, "shares_of_the_highest_filled_state_percent": {"S 3p": 91, "La 4f": 8, "the rest": 2}, "shares_of_the_lowest_empty_state_percent": {"La 5d": 76, "S 3p": 7, "the rest": 17}}, "ground_state": {"method": "r²SCAN+rVV10", "program": "our DFT code", "energy_above_hull_meV_per_atom": 0, "magnetic_order": "none"}, "notes_on_the_results": {"notes": ["Part of La 5d lies far down, among the s bands, which pull its lower mark down to −10.6 eV, and can pull its centre too, which comes out at −2.34 eV, so neither is given as a value.", "The highest energy at which K 3p holds most of the states is −12.25 eV, and the next band begins 1.20 eV above that."]}, "run_times": {"this_property": ["Our DFT code, r²SCAN+rVV10 single point with density of states (4 atoms, 7×7×7 k-mesh, 15×15×15 k-mesh for the density of states): 9 s on 16 vCPUs (AMD EPYC)."]}}